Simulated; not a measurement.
{"formula": "B6P", "space_group": "R-3m", "property": "an insulator's quasiparticle gap, as photoemission measures it", "method": {"name": "G₀W₀, starting from the crystal as relaxed in r²SCAN", "program": "dft", "settings": {"start": "r²SCAN"}, "as_run": ["G₀W₀ from r²SCAN, by the DFT code, on the structure that r²SCAN relaxed in the DFT code, with the screening's full dependence on frequency and without spin–orbit coupling or phonons."], "by_quantity": ["band gap, least direct gap: G₀W₀ from r²SCAN"], "in_general": "One step of many-body perturbation theory corrects a starting functional's band edges for screened exchange and correlation. Excitons, phonons and spin–orbit coupling, which usually lower absorption edges, are left out. Started from r²SCAN it averaged 0.1 eV above 24 simple solids' measured gaps, and started from HSE06 0.3, scattering by 0.2. From r²SCAN, shallow filled d levels left gaps too narrow, by 1.4 eV in CuCl and 0.5 in ZnO, probably partly because our basis is incomplete. The DFT code calculates the quasiparticle levels. Our own scripts extrapolate them in plane waves and k-points, interpolate the corrections onto the crystal's denser bands, and for heavy atoms may estimate spin–orbit coupling from its effect in r²SCAN."}, "notes": ["G₀W₀ from r²SCAN, by the DFT code, on the structure that r²SCAN relaxed in the DFT code, with the screening's full dependence on frequency and without spin–orbit coupling or phonons."], "structure": {"cell": {"a": 5.98, "c": 11.829}, "sites": [["B", "18h", 0.1046, 0.8954, 0.3826], ["B", "18h", 0.1555, 0.8445, 0.5284], ["P", "6c", 0, 0, 0.0949]], "relaxed_in": "r²SCAN", "starting_structure": "a calculated one from the Materials Project"}, "values": {"band_gap_by_G₀W₀_from_r²SCAN_in_eV": 3.36, "least_direct_gap_by_G₀W₀_from_r²SCAN_in_eV": 3.63, "excess_of_the_least_direct_gap_over_the_band_gap_by_G₀W₀_from_r²SCAN_in_eV": 0.27}, "notes_on_the_results": {"notes": ["Band gap by G₀W₀: 3.36 eV, indirect, from the zone-boundary point k = (0, 0, 1.5) to the zone-boundary point k = (0.5, 0, 0.5). The least direct gap is 3.63 eV, at the zone-boundary point k = (0.5, 0, 0.5). Here k is in the reciprocal axes of the conventional cell.", "In r²SCAN, G₀W₀'s two edge states lie 2.67 eV apart. With bare exact exchange in place of r²SCAN's exchange and correlation they would lie 8.3 eV apart, so screening takes back 5.0 eV. The quasiparticles' weights Z are 0.80 at the top and 0.81 at the bottom.", "Convergence: 64 k-points, with the screening and the empty bands cut off at 100 eV, give an unconverged 3.30 eV. Extrapolating the mesh, from 32 and 64 points, changes that by −0.01 eV. Extrapolating the basis, by runs with harder PAW files and cutoffs of up to 400 eV on a coarser mesh, and by a remainder that is fitted to higher cutoffs in small cells, changes it by +0.07 eV. The numerical error is about ±0.07 eV, mostly from the basis."], "on_the_method": {"caveats": ["The numerical error is about ±0.07 eV, mostly from the basis."], "uncertainty_of_the_calculation": {"band gap": "0.07 eV"}}}, "run_times": {"this_calculation": ["G₀W₀@r²SCAN quasiparticle energies with their ground state, 5 runs (14 atoms): from 4 s (4 k-points, 300 bands, 100 eV screening cutoff) to 12 s (4×4×4 k-mesh, 300 bands, 100 eV screening cutoff) on 4 vCPUs (AMD EPYC), summing to 40 s.", "G₀W₀@r²SCAN quasiparticle energies with their ground state (14 atoms, 4 k-points, 2,241 bands, 400 eV screening cutoff): 13 s on 16 vCPUs (AMD EPYC).", "r²SCAN single point with band energies (14 atoms, 80 k-points, bands at 8 k-points): 3 s on 4 vCPUs (AMD EPYC).", "Together these used 6.3 vCPU-minutes."]}}